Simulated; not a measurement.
{"formula": "AgZn6Ga8", "space_group": "R-3", "property": "Bader charges", "method": {"name": "r²SCAN, with Bader's analysis of the density", "program": "our DFT code", "known_error": "In our tests on over 100 crystals, our DFT code's and VASP's mean charges of an element differed by 0.01 e in the median, and by about 0.3 e at most, in perchlorates, where our DFT code's match a calculation with all the electrons."}, "notes": ["Sites are numbered by element in the order of the structure's list, and are given only where an element's atoms differ by 0.05 e or more.", "A Bader charge is not an oxidation state: in a salt it's usually smaller, and in an alloy it also counts how the atoms share the space.", "Our own script averages the atoms' charges, and gives any maximum of the density on a bond between two like atoms of a non-metal or metalloid to those atoms.", "Electrons between the atoms, as in an electride, count as an atom's unless the density has a maximum there."], "values": {"mean_charges_e": {"Ag": -0.52, "Zn": 0.02, "Ga": 0.05}, "charges_of_unlike_sites_e": {"Ga1": 0.11, "Ga2": 0.02}, "mean_basin_volumes_Å3": {"Ag": 19.4, "Zn": 15.4, "Ga": 17.9}}, "structure": {"cell": {"a": 8.625, "c": 11.865}, "sites": [["Ag", "3a", 0, 0, 0], ["Zn", "18f", 0.0623, 0.212, 0.4132], ["Ga", "6c", 0, 0, 0.2297], ["Ga", "18f", 0.0357, 0.416, 0.5784]], "relaxed_in": "r²SCAN", "starting_structure": "a calculated one from the Alexandria database"}, "ground_state": {"method": "r²SCAN", "program": "our DFT code", "energy_above_hull_meV_per_atom": 98, "magnetic_order": "none"}, "run_times": {"this_property": ["Our DFT code, r²SCAN single point with Bader charges (15 atoms, 432 k-points): 30 s on 16 vCPUs (Intel Xeon)."]}}